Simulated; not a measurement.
{"material": "amorphous SiO₂/largely crystalline HfO₂ with an oxide layer of 75% P and 25% Po", "family": "dipole layers between amorphous silica and largely crystalline hafnia", "design": {"dopant": "P", "codopant": "Po", "share": 25}, "added_cations_1e14_per_cm2": {"P": 5.44, "Po": 1.81}, "method": "Learned potentials made this structure. NEP89 quenched the two films, and PET-MAD relaxed them, and then, with every mass set to 25 u, melted the middle of the stack at 5000 K, held it at 3200 K for 4.5 ps, cooled it to 1400 K in 9 ps and then to 100 K, and relaxed it. r²SCAN at 500 eV (PAW, Γ point, dipole correction) then relaxed it for up to 12 steps, towards 0.12 eV/Å. Atoms tagged 0 stayed where the potentials put them, and those tagged 2 moved as one body. The undoped stacks' and crystalline oxides' values were calculated beforehand in the DFT code, with the same PAW files. A threshold shift is the vacuum step of a blank, which is the same stack with a layer of HfO₂, less this stack's. In trials with P alone, no chain of bonds joined the silica to the hafnia in 3 of 16 cells. The shift of such a cell is that of two separate faces with the oxide between them, and not of a bonded gate stack.", "check_against_measurements": "This method missed its check: for six elements, differences between mean shifts were 0.32 V off, where 0.25 was allowed and predicting no change gives 0.44. That supports a large change's direction, and not its size. The other quantities are unchecked. No measured shift was compared for P. No measured shift was compared for Po.", "limits": "There is no silicon channel, gate metal or fixed charge, and the layer was put at the interface by hand. The potentials have no explicit long-range electrostatics. PET-MAD's energies favour large dipoles more than r²SCAN's do, so it probably exaggerates differences between layers. The slab's free faces can set its gap. The melt's height is fixed by an assumed volume for each oxide, which the added thickness mostly repeats.", "note": "This is one small glass. Its step scatters from glass to glass by 0.6 to 1.2 V, depending on the layer, so only the mean of many is a prediction. A state's shares are as the DFT code divides it among the atoms, and another division would give other shares.", "zero_of_the_shifts": "The blank only adds HfO₂ to HfO₂, which should shift nothing, yet its vacuum step lies 0.26 ± 0.05 V from that of the stack with no layer, for an unknown cause. So the zero of these shifts is unsure by about that much, and those from the blank were mostly more negative than the measured ones.", "threshold_shift_of_all_cells_V": {"mean": -1.216, "standard_error": 0.086, "cells": 121, "mean_from_the_stack_with_no_layer": -0.967}, "r2SCAN": {"vacuum_step_hafnia_less_silica_eV": 0.058, "slab_gap_eV": 1.989, "highest_filled_state_shares": {"Si": 0.0, "O": 0.95, "Hf": 0.05, "P": 0.0, "Po": 0.0}, "lowest_empty_state_shares": {"Si": 0.02, "O": 0.42, "Hf": 0.0, "P": 0.03, "Po": 0.52}, "threshold_shift_V": -1.899, "largest_force_left_eV_per_angstrom": 0.096, "dopants": {"P": {"effective_coordination_number": 3.86, "oxygen_bond_angstrom": 1.535, "share_of_its_oxygens_on_Si": 0.3, "share_of_its_oxygens_on_Hf": 0.35}, "Po": {"effective_coordination_number": 3.83, "oxygen_bond_angstrom": 2.123, "share_of_its_oxygens_on_Si": 0.38, "share_of_its_oxygens_on_Hf": 0.12}}, "Si_O_Si_bridges": 43, "oxygens_on_one_Si": 10, "O_O_bonds": 0}, "structure_from_the_learned_potentials": {"cell_angstrom": [10.5, 10.5, 30.0], "elements": "Si O O O O Si Si O O O Si O Si O O Si Si O Si Si O O O O O O O Si O O Si O O O O O O O Si O Si Si O O Si O Si O O O O Si O O O O Si O O O Si O O Si O O Si O O Si Si Si O O O O Hf O O Hf Hf O O O O O Hf O O O O O Hf O O O Hf O O O O O O Hf O O Hf Hf Hf O O O O O Hf O O Hf Hf Hf O O Hf O O Hf O O O O Hf Hf O O Hf O Hf O Hf Hf O Hf Hf O P P O O O O P O O P O O O O P O O O Po P O O Po O O O O", "tags": "111110100100100011010101010011010011110010011010100100100001111001011011112111211211121112121122212211112122121221111112222221212122112222122222111111111111111111111111111", "positions_angstrom": [[0.04, 2.857, 11.691], [6.96, 9.274, 11.769], [3.158, 8.589, 13.421], [9.357, 10.158, 12.364], [5.735, 6.128, 9.545], [1.683, 9.349, 5.805], [9.238, 6.745, 9.542], [3.358, 4.165, 8.4], [4.925, 0.256, 5.562], [8.544, 7.853, 10.497], [9.61, 0.079, 5.989], [5.833, 0.377, 8.029], [7.774, 0.141, 11.959], [0.012, 7.313, 8.681], [5.95, 8.423, 5.233], [5.747, 9.278, 8.299], [8.1, 2.518, 9.893], [3.148, 3.778, 13.107], [7.364, 8.308, 6.077], [8.597, 1.837, 14.001], [2.105, 6.207, 7.648], [9.732, 5.624, 10.638], [8.967, 1.576, 5.811], [3.539, 0.579, 14.095], [4.511, 8.769, 7.354], [5.347, 8.769, 9.744], [7.072, 8.589, 7.66], [4.584, 9.181, 5.759], [7.071, 3.768, 10.255], [4.801, 7.491, 11.78], [1.116, 0.447, 8.11], [7.376, 1.071, 13.255], [8.209, 4.13, 6.501], [3.106, 8.949, 5.082], [4.776, 4.612, 11.364], [2.712, 6.197, 12.376], [7.703, 1.118, 10.666], [4.46, 6.295, 14.25], [8.014, 2.541, 6.733], [8.266, 6.064, 8.401], [7.562, 7.709, 11.824], [0.682, 6.831, 7.276], [0.907, 7.991, 6.198], [3.081, 0.0, 11.608], [3.805, 7.167, 13.036], [1.533, 2.036, 8.095], [2.724, 10.077, 13.109], [8.243, 2.182, 8.305], [2.246, 4.737, 10.397], [2.145, 10.183, 7.117], [6.48, 2.259, 6.325], [2.307, 0.985, 10.596], [10.131, 0.107, 7.546], [10.202, 5.732, 6.62], [9.636, 2.358, 12.914], [7.892, 6.78, 5.908], [8.597, 5.654, 6.852], [3.987, 2.076, 7.135], [8.492, 9.428, 5.669], [6.996, 6.174, 11.65], [3.176, 4.774, 11.761], [3.345, 6.865, 9.598], [1.356, 1.989, 11.435], [5.31, 1.259, 6.766], [0.48, 10.253, 5.111], [3.41, 1.841, 9.761], [3.064, 2.584, 8.333], [1.369, 0.038, 9.653], [7.919, 7.793, 13.413], [2.675, 5.5, 8.968], [4.773, 7.315, 10.159], [6.204, 5.086, 10.714], [1.967, 7.862, 15.665], [4.932, 0.582, 19.04], [1.958, 9.212, 23.105], [0.148, 7.769, 21.088], [8.084, 9.422, 17.81], [7.141, 7.695, 20.815], [8.957, 9.212, 23.103], [3.667, 9.472, 19.371], [1.889, 6.509, 20.812], [3.709, 8.886, 24.917], [2.186, 8.15, 19.775], [1.121, 10.464, 13.307], [0.202, 0.015, 21.245], [1.954, 1.239, 22.903], [0.076, 3.991, 19.697], [0.18, 5.258, 21.258], [3.486, 5.277, 21.089], [5.457, 3.96, 23.103], [9.337, 0.133, 19.043], [8.958, 3.964, 23.107], [7.345, 4.425, 19.374], [1.71, 2.841, 19.171], [3.707, 1.193, 24.857], [0.206, 6.445, 24.868], [3.709, 10.325, 23.387], [4.258, 3.59, 17.678], [7.208, 6.444, 24.863], [1.959, 3.964, 23.102], [6.178, 6.138, 19.05], [7.19, 0.542, 21.158], [3.744, 0.037, 21.258], [5.337, 1.407, 20.852], [0.21, 3.634, 24.916], [9.128, 8.122, 19.105], [5.457, 7.739, 24.493], [0.207, 10.327, 23.388], [5.665, 1.887, 17.677], [7.206, 3.634, 24.918], [1.708, 5.33, 19.141], [0.207, 8.887, 24.916], [8.955, 1.24, 22.906], [3.643, 2.607, 20.808], [3.323, 4.046, 19.37], [6.044, 2.851, 19.581], [9.136, 5.408, 19.096], [9.047, 1.256, 20.689], [8.967, 6.747, 20.706], [8.957, 7.74, 24.494], [8.959, 6.491, 22.909], [3.709, 6.444, 24.865], [5.457, 2.488, 24.493], [5.455, 1.239, 22.907], [0.207, 1.194, 24.86], [1.912, 1.465, 20.78], [7.206, 8.885, 24.918], [1.959, 0.128, 19.326], [5.455, 6.487, 22.91], [4.72, 7.886, 20.179], [8.958, 2.488, 24.492], [1.957, 7.741, 24.497], [0.178, 2.538, 21.122], [7.536, 5.048, 21.197], [0.208, 5.079, 23.394], [5.458, 9.21, 23.101], [3.708, 5.077, 23.392], [7.208, 1.192, 24.864], [0.339, 9.194, 19.592], [7.208, 5.076, 23.391], [1.956, 6.491, 22.912], [1.958, 2.488, 24.489], [7.209, 10.326, 23.39], [3.707, 3.634, 24.917], [10.176, 10.089, 13.696], [7.098, 3.989, 15.685], [5.735, 3.594, 14.978], [8.848, 5.031, 13.045], [10.249, 8.792, 14.4], [8.789, 2.902, 19.501], [3.134, 1.037, 15.54], [6.995, 3.596, 17.169], [0.551, 4.326, 12.187], [6.12, 7.548, 19.688], [0.764, 9.037, 17.53], [3.342, 8.997, 17.446], [8.302, 8.316, 16.185], [9.538, 0.636, 14.679], [10.001, 5.51, 12.214], [2.565, 2.438, 15.452], [0.046, 6.795, 12.763], [8.118, 2.951, 15.062], [3.748, 4.405, 14.997], [2.015, 8.936, 16.664], [7.495, 5.409, 15.511], [9.606, 2.884, 10.38], [9.113, 7.012, 14.82], [2.043, 0.002, 15.984], [7.144, 0.638, 17.318], [6.409, 8.616, 18.591], [4.399, 0.98, 16.355]]}, "structure_after_r2SCAN": {"cell_angstrom": [10.5, 10.5, 30.0], "elements": "Si O O O O Si Si O O O Si O Si O O Si Si O Si Si O O O O O O O Si O O Si O O O O O O O Si O Si Si O O Si O Si O O O O Si O O O O Si O O O Si O O Si O O Si O O Si Si Si O O O O Hf O O Hf Hf O O O O O Hf O O O O O Hf O O O Hf O O O O O O Hf O O Hf Hf Hf O O O O O Hf O O Hf Hf Hf O O Hf O O Hf O O O O Hf Hf O O Hf O Hf O Hf Hf O Hf Hf O P P O O O O P O O P O O O O P O O O Po P O O Po O O O O", "tags": "111110100100100011010101010011010011110010011010100100100001111001011011112111211211121112121122212211112122121221111112222221212122112222122222111111111111111111111111111", "positions_angstrom": [[0.065, 2.836, 11.655], [6.953, 9.232, 11.751], [3.215, 8.555, 13.41], [9.356, 10.086, 12.328], [5.731, 6.1, 9.54], [1.683, 9.349, 5.805], [9.248, 6.728, 9.54], [3.358, 4.165, 8.4], [4.925, 0.256, 5.562], [8.547, 7.82, 10.5], [9.61, 0.079, 5.989], [5.833, 0.377, 8.029], [7.78, 0.089, 11.935], [0.012, 7.313, 8.681], [5.95, 8.423, 5.233], [5.747, 9.278, 8.299], [8.119, 2.496, 9.893], [3.176, 3.734, 13.11], [7.364, 8.308, 6.077], [8.628, 1.778, 13.949], [2.105, 6.207, 7.648], [9.764, 5.589, 10.594], [8.967, 1.576, 5.811], [3.521, 0.58, 13.973], [4.511, 8.769, 7.354], [5.353, 8.746, 9.737], [7.072, 8.589, 7.66], [4.584, 9.181, 5.759], [7.081, 3.733, 10.248], [4.827, 7.436, 11.79], [1.116, 0.447, 8.11], [7.394, 1.001, 13.239], [8.209, 4.13, 6.501], [3.106, 8.949, 5.082], [4.785, 4.566, 11.346], [2.742, 6.156, 12.381], [7.737, 1.087, 10.655], [4.473, 6.221, 14.273], [8.014, 2.541, 6.733], [8.266, 6.064, 8.401], [7.558, 7.668, 11.822], [0.682, 6.831, 7.276], [0.907, 7.991, 6.198], [3.107, -0.073, 11.531], [3.836, 7.108, 13.067], [1.533, 2.036, 8.095], [2.747, 10.014, 13.036], [8.243, 2.182, 8.305], [2.263, 4.729, 10.396], [2.145, 10.183, 7.117], [6.48, 2.259, 6.325], [2.321, 0.953, 10.578], [10.131, 0.107, 7.546], [10.202, 5.732, 6.62], [9.628, 2.33, 12.845], [7.892, 6.78, 5.908], [8.597, 5.654, 6.852], [3.987, 2.076, 7.135], [8.492, 9.428, 5.669], [7.01, 6.128, 11.63], [3.191, 4.728, 11.775], [3.352, 6.862, 9.592], [1.383, 1.962, 11.423], [5.31, 1.259, 6.766], [0.48, 10.253, 5.111], [3.417, 1.818, 9.741], [3.064, 2.584, 8.333], [1.357, 0.023, 9.642], [7.926, 7.725, 13.398], [2.675, 5.5, 8.968], [4.78, 7.293, 10.167], [6.206, 5.05, 10.703], [1.965, 7.651, 15.523], [4.938, 0.351, 18.89], [1.994, 8.906, 22.971], [0.198, 7.491, 20.945], [8.075, 9.23, 17.774], [7.176, 7.44, 20.724], [8.992, 8.906, 22.97], [3.716, 9.192, 19.244], [1.926, 6.232, 20.68], [3.744, 8.58, 24.784], [2.224, 7.864, 19.605], [1.132, 10.354, 13.191], [0.236, -0.265, 21.104], [1.989, 0.933, 22.77], [0.106, 3.707, 19.57], [0.218, 4.981, 21.119], [3.522, 4.997, 20.932], [5.493, 3.654, 22.97], [9.387, -0.106, 18.909], [8.994, 3.658, 22.973], [7.371, 4.176, 19.265], [1.751, 2.559, 19.042], [3.742, 0.887, 24.724], [0.242, 6.139, 24.735], [3.744, 10.019, 23.253], [4.273, 3.444, 17.483], [7.243, 6.138, 24.729], [1.994, 3.658, 22.968], [6.226, 5.913, 18.931], [7.216, 0.286, 20.984], [3.797, -0.255, 21.111], [5.356, 1.139, 20.733], [0.245, 3.328, 24.783], [9.131, 7.889, 19.001], [5.492, 7.434, 24.36], [0.242, 10.021, 23.254], [5.684, 1.668, 17.575], [7.241, 3.328, 24.785], [1.742, 5.052, 19.009], [0.242, 8.582, 24.783], [8.99, 0.934, 22.773], [3.664, 2.327, 20.689], [3.358, 3.776, 19.254], [6.013, 2.634, 19.457], [9.166, 5.15, 18.982], [9.082, 0.988, 20.577], [9.002, 6.48, 20.601], [8.992, 7.434, 24.361], [8.994, 6.185, 22.776], [3.744, 6.138, 24.732], [5.492, 2.182, 24.359], [5.49, 0.933, 22.774], [0.242, 0.888, 24.726], [1.944, 1.187, 20.658], [7.241, 8.579, 24.784], [2.014, -0.154, 19.201], [5.49, 6.181, 22.776], [4.732, 7.598, 20.103], [8.993, 2.183, 24.359], [1.992, 7.435, 24.364], [0.215, 2.266, 20.989], [7.559, 4.782, 21.076], [0.243, 4.773, 23.261], [5.494, 8.904, 22.968], [3.744, 4.772, 23.259], [7.243, 0.887, 24.731], [0.383, 8.922, 19.464], [7.243, 4.77, 23.258], [1.991, 6.185, 22.779], [1.993, 2.183, 24.356], [7.244, 10.021, 23.257], [3.742, 3.329, 24.784], [10.2, 10.021, 13.646], [7.114, 3.919, 15.622], [5.761, 3.616, 14.864], [8.892, 5.035, 13.006], [10.237, 8.747, 14.385], [8.789, 2.637, 19.405], [3.123, 0.927, 15.454], [6.993, 3.451, 17.072], [0.58, 4.297, 12.158], [6.143, 7.297, 19.612], [0.785, 8.827, 17.38], [3.372, 8.78, 17.286], [8.29, 8.15, 16.131], [9.614, 0.614, 14.611], [10.049, 5.499, 12.171], [2.536, 2.32, 15.438], [0.11, 6.78, 12.691], [8.13, 2.893, 14.981], [3.775, 4.326, 15.018], [2.04, 8.732, 16.524], [7.579, 5.326, 15.501], [9.636, 2.867, 10.339], [9.136, 6.938, 14.774], [2.077, -0.18, 15.835], [7.17, 0.461, 17.208], [6.39, 8.409, 18.535], [4.413, 0.83, 16.225]]}, "run_times": ["melt and quench of 2 cells with the learned potential PET-MAD, 64 runs (171 atoms): 2,550 to 6,141 s each on 4 vCPUs (AMD EPYC, Intel Xeon).", "r²SCAN relaxation, 126 runs (171 atoms): 370 to 3,231 s each on 16 vCPUs (AMD EPYC, Intel Xeon).", "HSE06 single point, 4 runs (171 atoms): 713 to 1,000 s each on 16 vCPUs (AMD EPYC)."]}